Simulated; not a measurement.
{"formula": "AlN", "space_group": "P6_3mc", "property": "a dopant's or impurity's charge states, levels and formation energy", "of": {"defect": "interstitial Pd"}, "series": ["Guests between the atoms in AlN (P6_3mc)", "Pd between the atoms in different crystals"], "results": {"r²SCAN": {"method": {"name": "r²SCAN supercell at one k-point, searched from several starting structures in PBEsol, corrected for its size, and set against HSE06's band edges, with the energies of the states that are stable or nearly so from a larger supercell of 156 atoms", "program": "VASP 6.6.1 for the supercells and the alignment of the band edges, and our DFT code for the host's permittivities, gap in HSE06 and competing phases, with our own scripts for the search, the relaxations and the size correction", "known_error": "As it's run here, against 10 measured levels of interstitials (all in Si or Ge), this method was 0.08 eV off on average, or 7% of the gap (18% at worst), where guessing mid-gap is 27% off. Any that it didn't find in the gap (2) count as at its edge. That passed our mark. As it's run here, against 33 measured levels of 4d and 5d metals on a site (21 in Si or Ge), this method was 0.18 eV off on average, or 14% of the gap (35% at worst), and mostly too high, where guessing mid-gap is 26% off. Any that it didn't find in the gap (5) count as at its edge. That passed our mark. The tests of the method as it's run here weren't blind: the calculation, and our rules for which values count, were refined after results on those cases had been seen, though nothing was fitted to them. Formation energies were checked only for 8 interstitial 3d metals in Si, and were 0.43 eV (16%) from measured ones on average, and mostly too low.", "formation_energies": "They are VASP's, all lowered by 0.05 eV, which is our DFT code's difference from it on single points at a charge of 0, each with its own elements. That is because VASP's PAW files here are lighter."}, "values": {"host_band_gap_in_HSE06_eV": 5.6, "stable_charges": [4, 3, 2, 1, 0, -2], "transition_levels": [{"charges": "+4/+3", "above_valence_band_eV": 0.07, "below_conduction_band_eV": 5.53}, {"charges": "+3/+2", "above_valence_band_eV": 0.46, "below_conduction_band_eV": 5.13}, {"charges": "+2/+1", "above_valence_band_eV": 1.5, "below_conduction_band_eV": 4.1}, {"charges": "+1/0", "above_valence_band_eV": 1.92, "below_conduction_band_eV": 3.68}, {"charges": "0/-2", "above_valence_band_eV": 5.57, "below_conduction_band_eV": 0.03}], "formation_energy_with_fermi_level_at_valence_band_top_eV": {"+4": 3.16, "+3": 3.23, "+2": 3.69, "+1": 5.19, "0": 7.11, "-1": 12.79, "-2": 18.25, "-3": 24.83}, "formation_energy_with_fermi_level_in_mid_gap_eV": 7.11, "growth_for_these_energies": {"favours_the_defect": "most", "chemical_potentials_from_elements_at_0_K_eV": {"Pd": -0.13}, "in_equilibrium_with": ["N₂ gas at 1000 K and 1 bar", "solid Pd₅Al₂ (structure by analogy)"]}, "unpaired_electrons": {"+4": 0, "+3": 1, "+2": 2, "+1": 1, "0": 0, "-2": 0}, "capture_of_a_carrier": {"charge_before": 1, "captures": "electron", "zero_phonon_line_eV": 3.68, "relaxation_energy_eV": 0.78, "mean_phonon_energy_meV": 73, "huang_rhys_factor": 10.7, "classical_barrier_to_nonradiative_capture_eV": 2.67, "emission_peak_if_radiative_eV": 2.89, "emission_width_at_300_K_eV": 0.6}}, "bader_charges": {"method": "Bader's partition of r²SCAN's density in our DFT code, on VASP's structures and spins, in units of e. They are usually much smaller than formal charges.", "by_the_cell's_charge": {"+4": {"guest": 0.67, "nearest_neighbours": [{"element": "Al", "count": 3, "mean_charge": 2.5, "in_the_perfect_crystal": 2.5}, {"element": "N", "count": 6, "mean_charge": -2.11, "in_the_perfect_crystal": -2.5}]}, "+3": {"guest": 0.44, "nearest_neighbours": [{"element": "Al", "count": 5, "mean_charge": 2.5, "in_the_perfect_crystal": 2.5}, {"element": "N", "count": 6, "mean_charge": -2.19, "in_the_perfect_crystal": -2.5}]}, "+2": {"guest": 0.22, "nearest_neighbours": [{"element": "Al", "count": 5, "mean_charge": 2.5, "in_the_perfect_crystal": 2.5}, {"element": "N", "count": 5, "mean_charge": -2.25, "in_the_perfect_crystal": -2.5}]}, "+1": {"guest": -0.11, "nearest_neighbours": [{"element": "Al", "count": 5, "mean_charge": 2.5, "in_the_perfect_crystal": 2.5}, {"element": "N", "count": 4, "mean_charge": -2.3, "in_the_perfect_crystal": -2.5}]}, "0": {"guest": -0.54, "nearest_neighbours": [{"element": "Al", "count": 3, "mean_charge": 2.49, "in_the_perfect_crystal": 2.5}, {"element": "N", "count": 3, "mean_charge": -2.34, "in_the_perfect_crystal": -2.5}]}, "−2": {"guest": -0.76, "nearest_neighbours": [{"element": "Al", "count": 5, "mean_charge": 2.22, "in_the_perfect_crystal": 2.5}, {"element": "N", "count": 2, "mean_charge": -2.19, "in_the_perfect_crystal": -2.5}]}}}, "second_code": {"method": "Our DFT code repeated the stable states in r²SCAN as single points on VASP's structures and spins, with its own PAW files and its own energies of the elements. It then searched each for a lower electronic state, with the spin free and the atoms held. The structures, the band edges, any change in a larger supercell and any hydrogen-like estimate are taken from the first calculation, so those aren't checked.", "levels_above_valence_band": {"(+4/+3)": {"VASP_eV": 0.07, "dft_eV": 0.09, "difference_as_percent_of_the_gap": 0.3}, "(+3/+2)": {"VASP_eV": 0.46, "dft_eV": 0.47, "difference_as_percent_of_the_gap": 0.1}, "(+2/+1)": {"VASP_eV": 1.5, "dft_eV": 1.51, "difference_as_percent_of_the_gap": 0.1}, "(+1/0)": {"VASP_eV": 1.92, "dft_eV": 1.9, "difference_as_percent_of_the_gap": -0.3}, "(0/−2)": {"VASP_eV": 5.57, "dft_eV": 5.55, "difference_as_percent_of_the_gap": -0.3}}, "formation_energy_from_the_elements_in_mid_gap": {"VASP_eV": 7.03, "dft_eV": 6.98, "difference_as_percent": -0.7}, "search_by_charge": {"+4": "It found no state more than 0.05 eV lower.", "+3": "It found no state more than 0.05 eV lower.", "+2": "It found no state more than 0.05 eV lower.", "+1": "It found no state more than 0.05 eV lower.", "0": "It found no state more than 0.05 eV lower.", "−2": "It found no state more than 0.05 eV lower."}}, "g0w0": {"method": "Our DFT code ran G₀W₀ from r²SCAN, without spin–orbit coupling, on the host's own cell, with a k-mesh of 5×5×3, and on the defect's closed shells, with the supercell's 64 sites and one k-point. A closed shell's quasiparticle gives the level with the atoms held, and our own code corrects that for the cell's size, taking its charge as a point. VASP's energy of the relaxation that follows is added where an electron leaves, and subtracted where one arrives. A level that takes several electrons at once is the mean of its steps. These levels weren't converged in the cell's size or checked against measurements, and a d or f level can depend strongly on the functional from which G₀W₀ starts.", "host's_gap_eV": 6.4, "levels": {"(+4/+3)": {"r²SCAN's_level_as_percent_of_HSE06's_gap": 1, "G₀W₀'s_level_above_its_valence_band_eV": 0.06, "as_percent_of_its_gap": 1, "steps": [{"from_charge": 4, "to_charge": 3, "G₀W₀'s_level_with_the_atoms_held_eV": 0.63, "r²SCAN's_relaxation_energy_eV": 0.72, "change_in_a_larger_supercell_eV": 0.15}]}, "(+1/0)": {"r²SCAN's_level_as_percent_of_HSE06's_gap": 34, "G₀W₀'s_level_above_its_valence_band_eV": 2.08, "as_percent_of_its_gap": 33, "steps": [{"from_charge": 0, "to_charge": 1, "G₀W₀'s_level_with_the_atoms_held_eV": 1.32, "r²SCAN's_relaxation_energy_eV": 0.65, "change_in_a_larger_supercell_eV": 0.11}]}, "(0/−2)": {"r²SCAN's_level_as_percent_of_HSE06's_gap": 99, "G₀W₀'s_level_above_its_valence_band_eV": 5.92, "as_percent_of_its_gap": 93, "steps": [{"from_charge": 0, "to_charge": -1, "G₀W₀'s_level_with_the_atoms_held_eV": 6.82, "r²SCAN's_relaxation_energy_eV": 0.7, "change_in_a_larger_supercell_eV": -0.01}, {"from_charge": -2, "to_charge": -1, "G₀W₀'s_level_with_the_atoms_held_eV": 4.75, "r²SCAN's_relaxation_energy_eV": 1.37, "change_in_a_larger_supercell_eV": -0.39}]}}}}, "HSE06": {"method": {"name": "HSE06 supercell at one k-point, with the atoms relaxed from where r²SCAN left them after a search in PBEsol, and corrected for its size, with r²SCAN's changes of energy in a larger supercell of 156 atoms", "program": "Our DFT code, after the semilocal runs in VASP 6.6.1, with our own scripts for the search, the relaxations and the size correction", "known_error": "As it's run here, against 9 measured levels of interstitials (all in Si or Ge), this method was 0.13 eV off on average, or 12% of the gap (28% at worst), where guessing mid-gap is 26% off. Any that it didn't find in the gap (2) count as at its edge. That missed our pass mark, since it lacked over a fifth of the levels. It gave no value for 1 more. As it's run here, against 33 measured levels of 4d and 5d metals on a site (21 in Si or Ge), this method was 0.12 eV off on average, or 10% of the gap (32% at worst), and mostly too high, where guessing mid-gap is 26% off. Any that it didn't find in the gap (6) count as at its edge. That passed our mark. The tests of the method as it's run here weren't blind: the calculation, and our rules for which values count, were refined after results on those cases had been seen, though nothing was fitted to them."}, "values": {"host_band_gap_eV": 5.6, "stable_charges": [3, 2, 1, 0, -2], "transition_levels": [{"charges": "+3/+2", "above_valence_band_eV": 0.23, "below_conduction_band_eV": 5.37}, {"charges": "+2/+1", "above_valence_band_eV": 1.32, "below_conduction_band_eV": 4.28}, {"charges": "+1/0", "above_valence_band_eV": 1.79, "below_conduction_band_eV": 3.81}, {"charges": "0/-2", "above_valence_band_eV": 5.48, "below_conduction_band_eV": 0.12}], "capture_of_a_carrier": {"charge_before": 1, "captures": "electron", "zero_phonon_line_eV": 3.81, "relaxation_energy_eV": 0.92, "mean_phonon_energy_meV": 74, "huang_rhys_factor": 12.5, "classical_barrier_to_nonradiative_capture_eV": 2.25, "emission_peak_if_radiative_eV": 2.89, "emission_width_at_300_K_eV": 0.65}}}, "DD-RSH-CAM": {"method": {"name": "DD-RSH-CAM supercell at one k-point, with the atoms relaxed from where r²SCAN left them after a search in PBEsol, and corrected for its size, with r²SCAN's changes of energy in a larger supercell of 156 atoms", "program": "Our DFT code, after the semilocal runs in VASP 6.6.1, with our own scripts for the search, the relaxations and the size correction", "known_error": "As it's run here, against 9 measured levels of interstitials (all in Si or Ge), this method was 0.23 eV off on average, or 20% of the gap (54% at worst), and mostly too high, where guessing mid-gap is 26% off. Any that it didn't find in the gap (2) count as at its edge. That missed our pass mark, since it lacked over a fifth of the levels. It gave no value for 1 more. As it's run here, against 31 measured levels of 4d and 5d metals on a site (21 in Si or Ge), this method was 0.17 eV off on average, or 13% of the gap (32% at worst), and mostly too high, where guessing mid-gap is 25% off. Any that it didn't find in the gap (6) count as at its edge. That passed our mark. It gave no value for 2 more. The tests of the method as it's run here weren't blind: the calculation, and our rules for which values count, were refined after results on those cases had been seen, though nothing was fitted to them."}, "values": {"host_band_gap_eV": 6.4, "stable_charges": [4, 3, 2, 1, 0, -2], "transition_levels": [{"charges": "+4/+3", "above_valence_band_eV": 0.19, "below_conduction_band_eV": 6.2}, {"charges": "+3/+2", "above_valence_band_eV": 0.56, "below_conduction_band_eV": 5.84}, {"charges": "+2/+1", "above_valence_band_eV": 1.89, "below_conduction_band_eV": 4.51}, {"charges": "+1/0", "above_valence_band_eV": 2.46, "below_conduction_band_eV": 3.93}, {"charges": "0/-2", "above_valence_band_eV": 6.16, "below_conduction_band_eV": 0.24}], "capture_of_a_carrier": {"charge_before": 1, "captures": "electron", "zero_phonon_line_eV": 3.93, "relaxation_energy_eV": 0.97, "mean_phonon_energy_meV": 75, "huang_rhys_factor": 13.0, "classical_barrier_to_nonradiative_capture_eV": 2.25, "emission_peak_if_radiative_eV": 2.96, "emission_width_at_300_K_eV": 0.67}}}}, "agreement": "The functionals r²SCAN, HSE06 and DD-RSH-CAM agree that this defect can turn positive (a donor level) or negative (an acceptor level), but not on its charges: in r²SCAN and DD-RSH-CAM it is stable at a charge of +4, +3, +2, +1, 0 and −2; in HSE06 at +3, +2, +1, 0 and −2. A level counts here however deep it is, and needn't dope the crystal. Of the levels that can be compared, (+2/+1) differs most: r²SCAN, HSE06 and DD-RSH-CAM put it 27%, 24% and 30% of the way up their gaps, and differ by 6% of the gap. These results aren't independent: the hybrids start from r²SCAN's structures and spins, or from each other's, and try no other charge, and r²SCAN takes HSE06's band edges.", "formation_energy_from_the_elements_in_mid_gap": {"about": "The guest comes from its element at 0 K, and any atom that it replaces returns to its own, so no compound limits their chemical potentials. The Fermi level is in the middle of HSE06's gap, and each method has its own lowest charge there. The elements have r²SCAN's structures and magnetic orders in each method, but for weak moments and moves worth under 0.05 eV, and any change that r²SCAN found in a larger supercell is added in each. Unless it's noted otherwise, the r²SCAN and rev-vdW-DF2 values are VASP's, shifted by our DFT code's difference from it on single points in r²SCAN. The HSE06 value comes from the same code and supercells as its levels, with no dispersion forces. The rev-vdW-DF2 value comes from single points in VASP on r²SCAN's structures and spins, at each charge within 0.5 eV of the lowest in r²SCAN. HSE06's and rev-vdW-DF2's formation energies haven't been checked against measurements. HSE06's value rests on elemental Pd, and a hybrid is poorly suited to a metal with partly filled d bands.", "r²SCAN": {"program": "VASP, shifted towards our DFT code", "charge": 0, "energy_eV": 6.98}, "HSE06": {"program": "our DFT code", "charge": 0, "energy_eV": 6.44, "by_charge_with_fermi_level_at_valence_band_top_eV": {"+3": 3.11, "+2": 3.33, "+1": 4.65, "0": 6.44, "−2": 17.41}}, "rev-vdW-DF2": {"program": "VASP, shifted towards our DFT code", "charge": 0, "energy_eV": 6.91}, "agreement": {"on_the_sign": "they agree", "spread_eV": 0.54, "spread_as_percent_of_the_mean_size": 8}}, "explaining_quantities": {"about": "These are for the first supercell, and the charges that came out stable, except those whose energy is only an estimate. Each functional relaxes from the last one's structure, and stops once it's predicted to gain under 8 meV more (16 in r²SCAN, after its first step), so distances may be a few hundredths of an Å off its own minimum, or still the last one's. One k-point can split bonds that should be equal, by as much as 6% for a soft centre in a narrow gap, and so a splitting of that size doesn't show a real distortion. A guest's move off its site may be false too. Orbitals are Kohn–Sham ones at the supercell's one k-point, which misses the band edges, and count from that functional's own valence-band top with no correction for the cell's charge, so they aren't transition levels. The nearest atoms needn't all be bonded.", "host_band_edges_on_r²SCAN's_structure_with_the_mean_potentials_aligned": {"r²SCAN": {"valence_band_top_eV": 0.0, "conduction_band_bottom_eV": 4.91}, "HSE06": {"valence_band_top_eV": -0.65, "conduction_band_bottom_eV": 4.95}}, "host_static_permittivity_in_r²SCAN_principal_values": [7.8, 7.8, 9.2], "r²SCAN": {"moments_and_shares": "within VASP's atomic spheres", "by_charge": {"+4": {"nearest_atoms_Å": {"N": [2.07, 2.14, 2.14, 2.14, 2.15, 2.32], "Al": [2.31, 2.32, 2.4]}, "largest_move_of_a_host_atom_Å": 0.92, "the_cell's_moment_μB": 0, "highest_filled_orbital": {"eV": -0.34, "percent_on_the_guest": 2}, "lowest_empty_orbital": {"eV": 1.06, "percent_on_the_guest": 48}}, "+3": {"nearest_atoms_Å": {"N": [2.15, 2.16, 2.17, 2.17, 2.2, 2.56], "Al": [2.34, 2.34, 2.36, 2.6, 2.62]}, "largest_move_of_a_host_atom_Å": 0.94, "the_cell's_moment_μB": 1, "moment_on_the_guest_μB": 0.34, "highest_filled_orbital": {"eV": 0.63, "percent_on_the_guest": 42}, "lowest_empty_orbital": {"eV": 1.17, "percent_on_the_guest": 51}}, "+2": {"nearest_atoms_Å": {"N": [2.1, 2.24, 2.24, 2.31, 2.32], "Al": [2.3, 2.37, 2.38, 2.54, 2.55]}, "largest_move_of_a_host_atom_Å": 0.97, "the_cell's_moment_μB": 2, "moment_on_the_guest_μB": 0.9, "highest_filled_orbital": {"eV": 0.59, "percent_on_the_guest": 44}, "lowest_empty_orbital": {"eV": 1.61, "percent_on_the_guest": 53}}, "+1": {"nearest_atoms_Å": {"N": [2.1, 2.23, 2.25, 2.49, 2.58], "Al": [2.2, 2.48, 2.48, 2.51, 2.53]}, "largest_move_of_a_host_atom_Å": 1.05, "the_cell's_moment_μB": 1, "moment_on_the_guest_μB": 0.51, "highest_filled_orbital": {"eV": 0.92, "percent_on_the_guest": 55}, "lowest_empty_orbital": {"eV": 1.55, "percent_on_the_guest": 61}}, "0": {"nearest_atoms_Å": {"N": [2.04, 2.32, 2.36], "Al": [2.16, 2.39, 2.42]}, "largest_move_of_a_host_atom_Å": 1.05, "the_cell's_moment_μB": 0, "highest_filled_orbital": {"eV": 1.31, "percent_on_the_guest": 61}, "lowest_empty_orbital": {"eV": 5.28, "percent_on_the_guest": 30}}, "-2": {"nearest_atoms_Å": {"N": [2.03, 2.09], "Al": [2.17, 2.39, 2.45, 2.46, 2.46]}, "largest_move_of_a_host_atom_Å": 0.86, "the_cell's_moment_μB": 0, "highest_filled_orbital": {"eV": 3.48, "percent_on_the_guest": 12}, "lowest_empty_orbital": {"eV": 5.39, "percent_on_the_guest": 33}}}}, "HSE06": {"moments_and_shares": "Hirshfeld's and Voronoi's, in our DFT code", "by_charge": {"+3": {"nearest_atoms_Å": {"N": [2.13, 2.14, 2.15, 2.16, 2.17, 2.56], "Al": [2.34, 2.35, 2.37, 2.6, 2.62]}, "largest_move_of_a_host_atom_Å": 0.95, "the_cell's_moment_μB": 1, "moment_on_the_guest_μB": 0.34, "highest_filled_orbital": {"eV": 0.53, "percent_on_the_guest": 26}, "lowest_empty_orbital": {"eV": 2.27, "percent_on_the_guest": 42}}, "+2": {"nearest_atoms_Å": {"N": [2.08, 2.23, 2.23, 2.28, 2.29], "Al": [2.33, 2.38, 2.39, 2.54, 2.55]}, "largest_move_of_a_host_atom_Å": 0.97, "the_cell's_moment_μB": 2, "moment_on_the_guest_μB": 0.95, "highest_filled_orbital": {"eV": 0.56, "percent_on_the_guest": 26}, "lowest_empty_orbital": {"eV": 2.62, "percent_on_the_guest": 40}}, "+1": {"nearest_atoms_Å": {"N": [2.09, 2.21, 2.24, 2.45, 2.56], "Al": [2.23, 2.47, 2.49, 2.53, 2.53]}, "largest_move_of_a_host_atom_Å": 1.06, "the_cell's_moment_μB": 1, "moment_on_the_guest_μB": 0.56, "highest_filled_orbital": {"eV": 0.86, "percent_on_the_guest": 36}, "lowest_empty_orbital": {"eV": 2.75, "percent_on_the_guest": 52}}, "0": {"nearest_atoms_Å": {"N": [2.04, 2.3, 2.35], "Al": [2.18, 2.39, 2.43]}, "largest_move_of_a_host_atom_Å": 1.06, "the_cell's_moment_μB": 0, "highest_filled_orbital": {"eV": 1.3, "percent_on_the_guest": 44}, "lowest_empty_orbital": {"eV": 6.16, "percent_on_the_guest": 11}}, "-2": {"nearest_atoms_Å": {"N": [2.01, 2.08], "Al": [2.18, 2.4, 2.44, 2.45, 2.45]}, "largest_move_of_a_host_atom_Å": 0.86, "the_cell's_moment_μB": 0, "highest_filled_orbital": {"eV": 3.73, "percent_on_the_guest": 6}, "lowest_empty_orbital": {"eV": 6.16, "percent_on_the_guest": 14}}}}, "DD-RSH-CAM": {"moments_and_shares": "Hirshfeld's and Voronoi's, in our DFT code", "by_charge": {"+4": {"nearest_atoms_Å": {"N": [2.04, 2.1, 2.11, 2.11, 2.11, 2.3], "Al": [2.31, 2.32, 2.42]}, "largest_move_of_a_host_atom_Å": 0.93, "the_cell's_moment_μB": 0, "highest_filled_orbital": {"eV": -0.35, "percent_on_the_guest": 1}, "lowest_empty_orbital": {"eV": 3.11, "percent_on_the_guest": 34}}, "+3": {"nearest_atoms_Å": {"N": [2.12, 2.13, 2.14, 2.16, 2.18, 2.57], "Al": [2.33, 2.34, 2.38, 2.6, 2.62]}, "largest_move_of_a_host_atom_Å": 0.95, "the_cell's_moment_μB": 1, "moment_on_the_guest_μB": 0.31, "highest_filled_orbital": {"eV": 0.32, "percent_on_the_guest": 22}, "lowest_empty_orbital": {"eV": 3.44, "percent_on_the_guest": 43}}, "+2": {"nearest_atoms_Å": {"N": [2.09, 2.23, 2.23, 2.27, 2.27, 2.61], "Al": [2.34, 2.36, 2.36, 2.54, 2.56]}, "largest_move_of_a_host_atom_Å": 0.97, "the_cell's_moment_μB": 2, "moment_on_the_guest_μB": 1.03, "highest_filled_orbital": {"eV": 0.37, "percent_on_the_guest": 19}, "lowest_empty_orbital": {"eV": 3.86, "percent_on_the_guest": 42}}, "+1": {"nearest_atoms_Å": {"N": [2.12, 2.21, 2.25, 2.42, 2.55], "Al": [2.23, 2.44, 2.48, 2.51, 2.54]}, "largest_move_of_a_host_atom_Å": 1.05, "the_cell's_moment_μB": 1, "moment_on_the_guest_μB": 0.62, "highest_filled_orbital": {"eV": 0.76, "percent_on_the_guest": 31}, "lowest_empty_orbital": {"eV": 4.22, "percent_on_the_guest": 55}}, "0": {"nearest_atoms_Å": {"N": [2.04, 2.31, 2.36], "Al": [2.16, 2.39, 2.42]}, "largest_move_of_a_host_atom_Å": 1.05, "the_cell's_moment_μB": 0, "highest_filled_orbital": {"eV": 1.21, "percent_on_the_guest": 42}, "lowest_empty_orbital": {"eV": 7.09, "percent_on_the_guest": 8}}, "-2": {"nearest_atoms_Å": {"N": [2.01, 2.09], "Al": [2.18, 2.4, 2.44, 2.45, 2.46]}, "largest_move_of_a_host_atom_Å": 0.86, "the_cell's_moment_μB": 0, "highest_filled_orbital": {"eV": 3.98, "percent_on_the_guest": 5}, "lowest_empty_orbital": {"eV": 7.21, "percent_on_the_guest": 13}}}}}, "structure": {"host": {"relaxed_in": "r²SCAN", "relaxed_by": "our DFT code", "cell": {"a": 3.107, "c": 4.979}, "sites": [["Al", "2b", "1/3", "2/3", 0], ["N", "2b", "1/3", "2/3", 0.3816]], "starting_structure": "a measured one from the Crystallography Open Database"}, "defect_in_r²SCAN": {"supercell_vectors_Å": [[7.768, 2.691, -4.979], [-1.554, 8.072, -4.979], [7.768, 2.691, 4.979]], "the_16_nearest_atoms_from_the_guest_by_charge_Å": {"+4": [["N", 1.3, 0.74, 1.42], ["N", 1.35, -1.0, -1.33], ["N", -1.64, 0.79, 1.12], ["N", -0.13, -1.82, 1.12], ["N", -0.19, 1.67, -1.33], ["Al", -0.19, -2.13, -0.89], ["Al", -1.94, 0.91, -0.89], ["N", -1.67, -0.96, -1.3], ["Al", 1.52, 0.87, -1.64], ["Al", -0.18, 1.79, 1.94], ["Al", 1.48, -1.06, 1.94], ["Al", -1.76, -1.03, 1.83], ["Al", 2.96, -1.89, -0.69], ["Al", -0.15, 3.51, -0.7], ["N", -0.17, 3.48, 1.18], ["N", 2.95, -1.9, 1.2]], "+3": [["N", 1.26, -1.06, -1.38], ["N", -0.3, 1.61, -1.41], ["N", 1.29, 0.73, 1.59], ["N", -1.73, 0.72, 1.09], ["N", -0.22, -1.89, 1.1], ["Al", -0.34, -2.12, -0.92], ["Al", -2.01, 0.76, -0.93], ["Al", 1.41, 0.81, -1.71], ["N", -1.85, -1.08, -1.4], ["Al", -0.26, 1.73, 1.92], ["Al", 1.38, -1.11, 1.92], ["Al", -1.83, -1.09, 1.78], ["Al", -0.26, 3.43, -0.75], ["Al", 2.85, -1.95, -0.73], ["N", -0.26, 3.41, 1.14], ["N", 2.84, -1.96, 1.16]], "+2": [["N", -0.01, 1.34, 1.62], ["N", 1.59, 0.42, -1.51], ["N", -1.61, 0.42, -1.51], ["Al", -0.01, 1.46, -1.78], ["N", -1.57, -1.31, 1.09], ["N", 1.55, -1.33, 1.09], ["Al", -1.66, -1.44, -0.91], ["Al", 1.65, -1.45, -0.92], ["Al", 1.64, 0.47, 1.88], ["Al", -1.66, 0.47, 1.88], ["N", -0.01, -2.25, -1.43], ["Al", -0.02, -2.26, 1.71], ["Al", 3.1, 1.34, -0.81], ["Al", -3.11, 1.35, -0.8], ["N", 3.09, 1.33, 1.1], ["N", -3.11, 1.34, 1.1]], "+1": [["N", 0.05, 1.01, 1.84], ["Al", 0.03, 1.16, -1.88], ["N", -1.56, 0.08, -1.59], ["N", 1.62, 0.09, -1.56], ["Al", -1.53, -1.73, -0.9], ["Al", -1.63, 0.11, 1.87], ["N", -1.52, -1.64, 1.08], ["Al", 1.7, 0.08, 1.85], ["Al", 1.61, -1.73, -0.88], ["N", 1.62, -1.69, 1.09], ["N", 0.04, -2.61, -1.46], ["Al", 0.03, -2.57, 1.67], ["Al", -3.05, 1.0, -0.84], ["Al", 0.04, 2.84, 1.76], ["N", 0.03, 2.94, -1.61], ["Al", 3.13, 1.0, -0.84]], "0": [["N", -0.03, 0.86, 1.85], ["Al", -0.03, 0.95, -1.94], ["N", 1.59, -0.11, -1.69], ["N", -1.65, -0.1, -1.69], ["Al", 1.61, -0.11, 1.76], ["Al", -1.66, -0.1, 1.76], ["Al", 1.53, -1.88, -0.92], ["Al", -1.57, -1.85, -0.92], ["N", 1.57, -1.92, 1.04], ["N", -1.61, -1.88, 1.04], ["N", -0.03, -2.77, -1.52], ["Al", -0.03, 2.67, 1.72], ["Al", -0.04, -2.76, 1.6], ["N", -0.04, 2.75, -1.71], ["Al", 3.05, 0.79, -0.91], ["Al", -3.1, 0.81, -0.92]], "-2": [["N", -2.03, -0.09, 0.09], ["N", 2.08, 0.13, -0.15], ["Al", 0.4, -1.71, 1.27], ["Al", 1.56, 1.63, 0.79], ["Al", -1.67, 1.58, 0.83], ["Al", 1.57, -0.23, -1.87], ["Al", -1.69, -0.25, -1.77], ["N", -0.08, 2.54, 0.21], ["N", -0.08, -1.18, -2.36], ["Al", -0.09, 2.4, -1.69], ["N", -0.09, -3.16, 0.21], ["N", 1.45, 1.59, -2.4], ["Al", 2.89, -1.2, 0.87], ["N", -1.66, 1.56, -2.32], ["N", -0.18, -1.29, 2.99], ["Al", -0.06, -2.95, -1.67]]}}}, "notes": {"on all the methods": ["Charges from +4 to −4 were calculated, in a supercell of 64 atoms whose images lie 9.6 Å apart. There, at one mean-value k-point, away from Γ, VASP relaxed 142 defect structures with PBEsol, and then, with r²SCAN, the best at each charge that the defect held. A relaxation stops, often at its first step in the second functional, once it is predicted to gain under 4 meV more in the first or 8 meV in the second (16 after its first step), and that gain is counted. One that runs out of steps may have up to 50 meV left. The size correction (after Kumagai and Oba) uses a static permittivity of 7.8 to 9.2 by axis. Of the structures in PBEsol, 84 began from random places, at charges of +4, +3, +2, +1, 0, −1 and −2. Where PBEsol left other forms near the best there, the lowest few were relaxed in r²SCAN too. Last, 15 in PBEsol began from the best structure of a nearby charge. That stage, with its finds carried to nearby charges, lowered the first supercell's own state by 0.09 eV at +4, 0.05 eV at +3, 0.22 eV at −2 and 0.42 eV at −3. Since the first supercell's size can decide between close structures, six more of them, at charges of +1, 0, −1 and −2, were relaxed in r²SCAN in a larger one too. So was one that came of relaxing a winner's structure at a nearby charge in the first supercell, at a charge of −1. For the charge −2 such a structure lies 0.15 eV (3% of HSE06's gap) below the earlier choice there, and 0.40 eV above it in the first supercell. It takes that one's place in both cells. A structure that was replaced didn't go on to the hybrids, in which it could be the lower.", "Only its likeliest places and some random ones were calculated, so a lower one may have been missed.", "A guest that takes a host atom's site, and leaves that atom between the others, can count as this defect too, but the search often misses such forms. The values aren't compared with those of the two as separate defects, which may cost less.", "Only the nearest neighbours are listed, so longer bonds may be left out.", "Every value leaves out spin–orbit coupling, which in r²SCAN hardly changes the host's gap.", "The host was relaxed with its symmetry kept. On a coarser k-mesh that both codes took, VASP's gap with the supercell's PAW files differs from our DFT code's in HSE06 by −0.013 eV (−0.2%), and in DD-RSH-CAM by −0.056 eV (−0.9%). The conduction-band bottom is set by our DFT code's gap, so depths below it from VASP's cells would change by as much against VASP's own.", "DD-RSH-CAM's share of exact exchange comes from the electronic permittivity in r²SCAN, and wasn't made self-consistent. Fitted to the screening in the random-phase approximation on r²SCAN's bands, its inverse range is 1.43 Å⁻¹.", "The search can still miss a lower structure. In 91 settled defects of a random sample, twelve further random starting structures at each charge that they held lowered the least energy at some Fermi level by over 0.1 eV in 11, in r²SCAN's first supercell. The median of those falls was 0.4 eV (17% of the gap), and the largest 1.9 eV. Counting unstable charges too, 27 of 424 states fell by over 0.1 eV. This record's values include no such further random structures.", "At a charge of +4, +3, −2 and −3, the stage with random starts replaced the search's earlier state, for a gain of under 0.5 eV. That earlier state may not have gone on to any larger supercell or hybrid, where it could be the lower. ", "To scale any error here, 0.1 eV is 1.8% of this crystal's gap in HSE06. The tests and other runs of ours that the methods' notes cite mostly used earlier builds of the programs."], "on r²SCAN": ["Aligned by the mean electrostatic potential, HSE06's valence-band top lies 0.65 eV below r²SCAN's, and its conduction-band bottom 0.04 eV above r²SCAN's, whose gap is 4.91 eV with the supercell's settings. Unless it is said below, a deep level stays put while those edges move, so its depth changes by that edge's shift.", "With r²SCAN, VASP also relaxed the states that are stable or nearly so in a larger supercell, of 156 atoms whose images lie 12.3 Å apart, and corrected them likewise. That changed their energies by −0.16 eV at +4, −0.01 eV at +3, −0.02 eV at +2, +0.24 eV at +1, +0.35 eV at 0, +0.34 eV at −1 and −0.05 eV at −2. The results include those changes, while the structures and the relaxation that follows a capture are the first cell's. Any other charge takes the change of the nearest one that was repeated, or of that one's earlier structure where the larger cell chose another. Counting from the valence-band top, and with the structures that the larger cell chose, the first cell alone gave (+3/+2) at 0.48 eV; (+2/+1) at 1.24 eV; (+1/0) at 1.81 eV. A still larger cell might move (+4/+3), (+2/+1), (+1/0), (0/−2) and the formation energy by up to as much again, either way.", "The level (0/−2) takes more than one electron at once (negative U), and there the charge −1 lies 0.10 eV higher.", "At a charge of +2, with two unpaired electrons and 51% of the atoms' spin on one Pd, it has 5 N at 2.10 to 2.32 Å and 5 Al at 2.30 to 2.55 Å, and one Al atom has moved 1.0 Å away from it. At a charge of +1, with one unpaired electron and 57% of the atoms' spin on one Pd, it has 4 N at 2.10 to 2.49 Å and 5 Al at 2.20 to 2.53 Å, and one Al atom has moved 1.1 Å away from it. At a charge of +3, with one unpaired electron and 70% of the atoms' spin on one Pd and one N, it has 6 N at 2.15 to 2.56 Å and 5 Al at 2.34 to 2.62 Å, and one Al atom has moved 0.9 Å away from it. At a charge of +4, it has 6 N at 2.07 to 2.32 Å and 3 Al at 2.31 to 2.40 Å, and one Al atom has moved 0.9 Å away from it. At a charge of 0, it has 3 N at 2.04 to 2.36 Å and 3 Al at 2.16 to 2.42 Å, and one Al atom has moved 1.1 Å away from it.", "From its element at 0 K, whatever else that would form, it costs 0.13 eV less.", "At a charge of +1 the defect can capture an electron from the conduction-band bottom, which frees 3.68 eV. The atoms then move, by 2.3 amu^½ Å in mass-weighted distance, and give 0.78 eV to phonons, so the emission peaks at 2.89 eV. Of that relaxation, 0.24 eV is the correction for the cell's size, mostly for the ions' polarisation beyond it. The motion and its forces are only those within the cell. By the forces that set off that motion, the phonons' mean energy is 73 meV, and so the Huang–Rhys factor is 11. That makes the band 0.56 eV wide at half its height in the cold, and 0.60 eV at 300 K. The two states' parabolas cross 2.7 eV up, which is the classical barrier to capture without light. Any error in HSE06's gap passes into these energies. Stiff modes rule the phonons' mean energy, so the Huang–Rhys factor is a lower bound. This isn't the light of a transition within Pd's own d or f shells, which wasn't calculated. In our tests of an earlier version of this method in GaN, emission peaks were 0.15 to 0.9 eV too low, or 4 to 26% of its gap.", "Where Pd has a partly filled d or f shell, its levels are less sure, since r²SCAN misplaces such a shell. That near the valence-band top, and at so high a charge, (+4/+3) may not lie in the gap at all, given the error of the correction for the cell's size. That near the conduction-band bottom, and at so high a charge, (0/−2) may not lie in the gap at all, given the error of the correction for the cell's size.", "With the Fermi level at the valence-band top, the formation energy is 31.50 eV at a charge of −4. By these runs that charge is never stable, and in a larger cell the defect may not keep it.", "N₂ is taken as no richer than at 1000 K and 1 bar, and all else is at 0 K.", "At a charge of −3, where it isn't stable, the last carriers may be the band's own, which only so small a cell holds near the defect. The size correction reaches 5.2 eV in the first supercell, so the energy at a charge of +4, +3 and +2 is less sure. The level (+4/+3) lies inside r²SCAN's own valence band, and would leave the gap if it moved with that edge to HSE06's. The level (+3/+2) lies inside r²SCAN's own valence band, and would leave the gap if it moved with that edge to HSE06's. The level (0/−2) lies inside r²SCAN's own conduction band, and would leave the gap if it moved with that edge to HSE06's. Its structure at a charge of −2 isn't described here, and may differ by bonds that are broken or made. HSE06 often makes so wide a gap too narrow, by a few tenths of an eV or, in the widest, by over 2 eV, so levels may lie further from one edge or both than is given, and one just inside the true gap may be missed. The edges' error also passes into the formation energies of charged states, and of those with a shallow or localised carrier.", "The chemical potentials rest on energies at 0 K in r²SCAN, by our DFT code, of the elements, the host and any competing phases, each relaxed within its symmetry and searched for lower magnetic states in small cells. Those phases were picked from lists of known and predicted crystals by earlier calculations and learned potentials' estimates, so one may have been missed. Unmeasured cells that seem to be only the host with a little of the guest weren't counted.", "The potentials depend on a compound of which our lists have no measured structure. If it isn't really so stable, the defect would usually cost less."], "on HSE06": ["Our DFT code then relaxed the perfect cell and nine of the defect's structures in HSE06, on the same lattice. The perfect cell's atoms hardly moved. The valence-band top and the gap of 5.60 eV are HSE06's by our DFT code for the crystal's own cell, whose atoms were relaxed likewise, but on a k-mesh and with its symmetry kept. That hardly changed the gap.", "At each structure's end our DFT code searched for a lower electronic state, with the net spin free. The atoms were held in that search, so it can miss a state that is lower only once they have moved. For the states that count it found none more than 0.03 eV lower.", "With r²SCAN, VASP also relaxed the states that are stable or nearly so in a larger supercell, of 156 atoms whose images lie 12.3 Å apart, and corrected them likewise. That changed their energies by −0.16 eV at +4, −0.01 eV at +3, −0.02 eV at +2, +0.24 eV at +1, +0.35 eV at 0, +0.34 eV at −1 and −0.05 eV at −2. HSE06 wasn't run in that cell, and its energies at those charges are given the same changes. A still larger cell might move a level by up to as much again, either way. Any other charge takes the change of the nearest one that was repeated, or of that one's earlier structure where the larger cell chose another.", "As the Fermi level rises through the gap, the defect's charge goes from +3 to +2, then +1, then 0, then −2. (+3/+2) lies 0.23 eV above the valence-band top and 5.37 eV below the conduction-band bottom. (+2/+1) lies 1.32 eV above the valence-band top and 4.28 eV below the conduction-band bottom. (+1/0) lies 1.79 eV above the valence-band top and 3.81 eV below the conduction-band bottom. (0/−2) lies 5.48 eV above the valence-band top and 0.12 eV below the conduction-band bottom. It takes more than one electron at once (negative U), and there the charge −1 lies 0.23 eV higher.", "Counting from the valence-band top, the study from r²SCAN's energies, in the same gap, has (+4/+3) at 0.07 eV; (+3/+2) at 0.46 eV; (+2/+1) at 1.50 eV; (+1/0) at 1.92 eV; (0/−2) at 5.57 eV.", "At a charge of +2, with two unpaired electrons and 48% of the atoms' spin on one Pd, it has 5 N at 2.08 to 2.29 Å and 4 Al at 2.33 to 2.54 Å, and one Al atom has moved 1.0 Å away from it. At a charge of +3, with one unpaired electron and 65% of the atoms' spin on one Pd and one N, it has 6 N at 2.13 to 2.56 Å and 3 Al at 2.34 to 2.37 Å, and one Al atom has moved 0.9 Å away from it. At a charge of +1, with one unpaired electron and 55% of the atoms' spin on one Pd, it has 4 N at 2.09 to 2.45 Å and 5 Al at 2.23 to 2.53 Å, and one Al atom has moved 1.1 Å away from it. At a charge of 0, it has 3 N at 2.04 to 2.35 Å and 3 Al at 2.18 to 2.43 Å, and one Al atom has moved 1.1 Å away from it. At a charge of −2, it has 2 N at 2.01 to 2.08 Å and 5 Al at 2.18 to 2.45 Å, and one Al atom has moved 0.9 Å away from it.", "The defect's own relaxation in HSE06 gained 0.03 eV at +4, 0.02 eV at +3, 0.02 eV at +2, 0.01 eV at +1, 0.01 eV at 0, 0.01 eV at −1, 0.02 eV at −2, 0.01 eV at −3 and 0.01 eV at −4.", "At a charge of +1 the defect can capture an electron from the conduction-band bottom, which frees 3.81 eV. The atoms then move, by 2.5 amu^½ Å in mass-weighted distance, and give 0.92 eV to phonons, so the emission peaks at 2.89 eV. Of that relaxation, 0.25 eV is the correction for the cell's size, mostly for the ions' polarisation beyond it. The motion and its forces are only those within the cell. By the forces that set off that motion, the phonons' mean energy is 74 meV, and so the Huang–Rhys factor is 12. That makes the band 0.62 eV wide at half its height in the cold, and 0.65 eV at 300 K. The two states' parabolas cross 2.3 eV up, which is the classical barrier to capture without light. Any error in HSE06's gap passes into these energies. Stiff modes rule the phonons' mean energy, so the Huang–Rhys factor is a lower bound. This isn't the light of a transition within Pd's own d or f shells, which wasn't calculated. This hybrid's light, as it's calculated here, wasn't checked against measurement.", "Where Pd has a partly filled d or f shell, its levels are less sure, since its starting structures and spins come from semilocal functionals, and a hybrid too can misplace such a shell. That near the valence-band top, and at so high a charge, (+3/+2) may not lie in the gap at all, given the error of the correction for the cell's size. That near the conduction-band bottom, and at so high a charge, (0/−2) may not lie in the gap at all, given the error of the correction for the cell's size.", "HSE06 often makes so wide a gap too narrow, by a few tenths of an eV or, in the widest, by over 2 eV, so levels may lie further from one edge or both than is given, and one just inside the true gap may be missed.", "The search can miss holes that are trapped on separate anions, and the hybrid was given a further start for them only where its notes say so, on one choice of atoms. So a state with several holes may lie lower than any here, by some tenths of an eV or more, which would move or add levels on the valence band's side."], "on DD-RSH-CAM": ["Our DFT code then relaxed the perfect cell and nine of the defect's structures in DD-RSH-CAM, on the same lattice. The perfect cell's atoms hardly moved. The valence-band top and the gap of 6.40 eV are DD-RSH-CAM's by our DFT code for the crystal's own cell, whose atoms were relaxed likewise, but on a k-mesh and with its symmetry kept. That hardly changed the gap. DD-RSH-CAM's share of exact exchange falls from 100% at short range to 24% at long range, which is the inverse of the crystal's electronic permittivity, and is half way between at 0.3 Å.", "At each structure's end our DFT code searched for a lower electronic state, with the net spin free. The atoms were held in that search, so it can miss a state that is lower only once they have moved. For the states that count it found none more than 0.03 eV lower.", "With r²SCAN, VASP also relaxed the states that are stable or nearly so in a larger supercell, of 156 atoms whose images lie 12.3 Å apart, and corrected them likewise. That changed their energies by −0.16 eV at +4, −0.01 eV at +3, −0.02 eV at +2, +0.24 eV at +1, +0.35 eV at 0, +0.34 eV at −1 and −0.05 eV at −2. DD-RSH-CAM wasn't run in that cell, and its energies at those charges are given the same changes. A still larger cell might move a level by up to as much again, either way. Any other charge takes the change of the nearest one that was repeated, or of that one's earlier structure where the larger cell chose another.", "As the Fermi level rises through the gap, the defect's charge goes from +4 to +3, then +2, then +1, then 0, then −2. (+4/+3) lies 0.19 eV above the valence-band top and 6.20 eV below the conduction-band bottom. (+3/+2) lies 0.56 eV above the valence-band top and 5.84 eV below the conduction-band bottom. (+2/+1) lies 1.89 eV above the valence-band top and 4.51 eV below the conduction-band bottom. (+1/0) lies 2.46 eV above the valence-band top and 3.93 eV below the conduction-band bottom. (0/−2) lies 6.16 eV above the valence-band top and 0.24 eV below the conduction-band bottom. It takes more than one electron at once (negative U), and there the charge −1 lies 0.23 eV higher.", "Counting from the valence-band top, the study from r²SCAN's energies, in HSE06's gap of 5.6 eV, has (+4/+3) at 0.07 eV; (+3/+2) at 0.46 eV; (+2/+1) at 1.50 eV; (+1/0) at 1.92 eV; (0/−2) at 5.57 eV. That puts (+4/+3) 5.53 eV, (+3/+2) 5.13 eV, (+2/+1) 4.10 eV, (+1/0) 3.68 eV and (0/−2) 0.03 eV below HSE06's conduction-band bottom.", "At a charge of +2, with two unpaired electrons and 51% of the atoms' spin on one Pd, it has 5 N at 2.09 to 2.27 Å and 4 Al at 2.34 to 2.54 Å, and one Al atom has moved 1.0 Å away from it. At a charge of +3, with one unpaired electron and 69% of the atoms' spin on one N and one Pd, it has 6 N at 2.12 to 2.57 Å and 3 Al at 2.33 to 2.38 Å, and one Al atom has moved 1.0 Å away from it. At a charge of +1, with one unpaired electron and 61% of the atoms' spin on one Pd, it has 5 N at 2.12 to 2.55 Å and 5 Al at 2.23 to 2.54 Å, and one Al atom has moved 1.1 Å away from it. At a charge of +4, it has 6 N at 2.04 to 2.30 Å and 3 Al at 2.31 to 2.42 Å, and one Al atom has moved 0.9 Å away from it. At a charge of 0, it has 3 N at 2.04 to 2.36 Å and 3 Al at 2.16 to 2.42 Å, and one Al atom has moved 1.0 Å away from it.", "The defect's own relaxation in DD-RSH-CAM gained 0.06 eV at +4, 0.04 eV at +3, 0.04 eV at +2, 0.04 eV at +1, 0.02 eV at 0, 0.03 eV at −1, 0.02 eV at −2, 0.03 eV at −3 and 0.02 eV at −4.", "At a charge of +1 the defect can capture an electron from the conduction-band bottom, which frees 3.93 eV. The atoms then move, by 2.7 amu^½ Å in mass-weighted distance, and give 0.97 eV to phonons, so the emission peaks at 2.96 eV. Of that relaxation, 0.25 eV is the correction for the cell's size, mostly for the ions' polarisation beyond it. The motion and its forces are only those within the cell. By the forces that set off that motion, the phonons' mean energy is 75 meV, and so the Huang–Rhys factor is 13. That makes the band 0.64 eV wide at half its height in the cold, and 0.67 eV at 300 K. The two states' parabolas cross 2.3 eV up, which is the classical barrier to capture without light. Any error in DD-RSH-CAM's gap passes into these energies. Stiff modes rule the phonons' mean energy, so the Huang–Rhys factor is a lower bound. This isn't the light of a transition within Pd's own d or f shells, which wasn't calculated. This hybrid's light, as it's calculated here, wasn't checked against measurement.", "Where Pd has a partly filled d or f shell, its levels are less sure, since its starting structures and spins come from semilocal functionals, and a hybrid too can misplace such a shell. That near the valence-band top, and at so high a charge, (+4/+3) may not lie in the gap at all, given the error of the correction for the cell's size. That near the conduction-band bottom, and at so high a charge, (0/−2) may not lie in the gap at all, given the error of the correction for the cell's size.", "The search can miss holes that are trapped on separate anions, and the hybrid was given a further start for them only where its notes say so, on one choice of atoms. So a state with several holes may lie lower than any here, by some tenths of an eV or more, which would move or add levels on the valence band's side."]}, "run_times": ["HSE06 single point, with a search for lower states, in our DFT code (64 atoms): 76 s on 8 vCPUs (AMD EPYC).", "HSE06 relaxation, with a search for lower states, in our DFT code, 2 runs (64 to 65 atoms): 37 to 148 s each on 8 vCPUs (AMD EPYC).", "HSE06 band edges of the host in our DFT code, 2 runs (4 atoms): 5 to 7 s each on 16 vCPUs (AMD EPYC, Intel Xeon).", "HSE06 relaxation of the host's own cell in our DFT code (4 atoms): 16 s on 8 vCPUs (Intel Xeon).", "HSE06 relaxation, with a search for lower states, in our DFT code, 8 runs (65 atoms): 11 to 18 s each on one H200.", "DD-RSH-CAM single point, with a search for lower states, in our DFT code (64 atoms): 127 s on 8 vCPUs (AMD EPYC).", "DD-RSH-CAM relaxation, with a search for lower states, in our DFT code, 2 runs (64 to 65 atoms): 60 to 275 s each on 8 vCPUs (AMD EPYC).", "DD-RSH-CAM band edges of the host in our DFT code (4 atoms): 6 s on 16 vCPUs (AMD EPYC).", "DD-RSH-CAM relaxation of the host's own cell in our DFT code (4 atoms): 20 s on 8 vCPUs (Intel Xeon).", "DD-RSH-CAM relaxation, with a search for lower states, in our DFT code, 8 runs (65 atoms): 18 to 32 s each on one H200.", "HSE06 single point, with a search for lower states, in our DFT code (65 atoms): 8 s on one H200.", "DD-RSH-CAM single point, with a search for lower states, in our DFT code (65 atoms): 10 s on one H200.", "HSE06 single point of a reference in our DFT code (1 atoms): 34 s on 8 vCPUs (Intel Xeon).", "r²SCAN single point, with a search for lower states, in our DFT code, 7 runs (64 to 65 atoms): 32 to 79 s each on 8 vCPUs (AMD EPYC, Intel Xeon).", "r²SCAN single point of a reference in our DFT code (1 atoms): 3 s on 8 vCPUs (AMD EPYC).", "G₀W₀ of the host in our DFT code (4 atoms): 4 s on 16 vCPUs (AMD EPYC).", "G₀W₀ of a doped supercell in our DFT code, 3 runs (65 atoms): 22 to 101 s each on 16 vCPUs (Intel Xeon)."]}